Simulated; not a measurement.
{"formula": "SrSn5Se6", "space_group": "C2/m", "property": "band gap", "method": {"name": "HSE06, without phonons or spin–orbit coupling, but for the values that name the coupling", "program": "dft"}, "notes": ["The change that spin–orbit coupling makes to the gap is from HSE06 made self-consistent with it.", "In our tests on 16 gaps under 4 eV, HSE06 with the coupling was 0.2 eV narrower than measured on average, and it can be 1 eV narrower in an ionic crystal.", "Coordinates of k are in the reciprocal axes of the conventional cell."], "structure": {"cell": {"a": 7.409, "b": 12.823, "c": 7.404, "beta": 109.45}, "sites": [["Sr", "2a", 0, 0, 0], ["Sn", "2d", 0, 0.5, 0.5], ["Sn", "4g", 0, 0.3336, 0], ["Sn", "4h", 0, 0.1654, 0.5], ["Se", "4i", 0.2559, 0, 0.7498], ["Se", "8j", 0.2463, 0.3305, 0.7471]], "relaxed_in": "r²SCAN+rVV10", "starting_structure": "a calculated one from the Alexandria database"}, "values": {"band_gap_eV": 0.38, "gap_type": "direct", "valence_top_at": "zone-boundary point k = (0, 1, 0)", "conduction_bottom_at": "zone-boundary point k = (0, 1, 0)", "least_direct_gap_eV": 0.38, "band_gap_with_spin_orbit_eV": 0.32, "least_direct_gap_with_spin_orbit_eV": 0.32}, "ground_state": {"method": "r²SCAN+rVV10", "program": "dft", "energy_above_hull_meV_per_atom": 57, "band_gap_eV": 0.21, "band_gap_with_spin_orbit_eV": 0.16, "magnetic_order": "none"}, "notes_on_the_results": {"notes": ["The coupling changes the ground state's gap, and its direct gaps on average, by so little that the bands are taken not to be inverted by it."], "on_the_method": {"known_error": "In our tests on 27 semiconductors to which it gave under 1 eV, HSE06 missed the measured gap by 0.2 eV on average."}}, "run_times": {"this_property": ["HSE06 single point with band energies, 9 runs (12 atoms): from 25 s (18 k-points, bands at 5 k-points) to 57 s (60 k-points, bands at 5 k-points) on 16 vCPUs (AMD EPYC), summing to 6.8 min.", "HSE06+SOC single point (12 atoms, 36 k-points): 5.2 min on 16 vCPUs (AMD EPYC).", "HSE06+SOC single point with band energies, 2 runs (12 atoms, 36 k-points, bands at 5 k-points): 4.3 to 5.1 min each on 32 vCPUs (AMD EPYC).", "Together these used 8.2 vCPU-hours."]}}